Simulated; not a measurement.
{"formula": "MoRh2Cu", "space_group": "Pmmn", "property": "plasma frequency and Fermi velocity", "method": {"name": "r²SCAN", "program": "The DFT code and BoltzTraP2 26.3.1", "known_error": "In our tests on 28 metals, its plasma frequencies missed the measured ones by 13% in the median and were mostly too high, most of all in the magnets Fe and FeSn, at 1.7 and 2.6 times the measured."}, "notes": ["BoltzTraP2 interpolated the bands from 322 irreducible k-points. The sums over the Fermi surface are at 300 K, without spin–orbit coupling. The plasma frequency is Drude's, unscreened. All electrons are taken to have one mean free path λ, which isn't calculated. Correlations that make electrons heavier are left out."], "values": {"plasma_frequency_eV": 4.29, "rms_fermi_velocity_1e5_m_per_s": 4.61, "resistivity_times_mean_free_path_1e-16_ohm_m2": 13.0, "lowest_plasma_frequency_eV": 3.21, "highest_plasma_frequency_eV": 4.83, "resistivity_times_mean_free_path_along_best_axis_1e-16_ohm_m2": 10.2, "resistivity_times_mean_free_path_along_worst_axis_1e-16_ohm_m2": 22.7}, "structure": {"origin_choice": 2, "cell": {"a": 4.324, "b": 5.44, "c": 4.616}, "sites": [["Mo", "2a", 0.25, 0.25, 0.1614], ["Rh", "4e", 0.25, 0.0022, 0.6819], ["Cu", "2b", 0.25, 0.75, 0.178]], "relaxed_in": "r²SCAN", "starting_structure": "a calculated one from the Alexandria database"}, "ground_state": {"method": "r²SCAN", "program": "dft", "energy_above_hull_meV_per_atom": 43, "magnetic_order": "none"}, "notes_on_the_results": {"notes": ["The plasma frequency is 4.83 eV along a, 4.65 along b and 3.21 along c, with a root mean square of 4.29. On their own k-mesh, these sums have 0.45 states per eV and atom at the Fermi level.", "The resistivity times λ is 10.2 × 10⁻¹⁶ Ω m² along a, 11.3 along b and 22.7 along c, with a harmonic mean of 13.0."]}, "run_times": {"this_property": ["r²SCAN single point with band energies (8 atoms, 420 k-points, bands at 128 k-points): 21 s on 4 vCPUs (AMD EPYC).", "r²SCAN single point with band energies, 2 runs (8 atoms, 420 k-points): 6 s (bands at 322 k-points) and 13 s (bands at 320 k-points) on 16 vCPUs (AMD EPYC).", "BoltzTraP2, band interpolation and Boltzmann transport, 2 runs (8 atoms, 6 bands): 5 s (128 irreducible k-points) and 6 s (322 irreducible k-points) on 4 vCPUs (AMD EPYC).", "Together these used 7.2 vCPU-minutes."]}}